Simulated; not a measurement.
{"formula": "Pd4CuBi", "space_group": "C2/m", "property": "electric field gradients and quadrupole couplings", "method": {"name": "r²SCAN", "program": "our DFT code", "known_error": "In our tests on 74 crystals, 83 quadrupole couplings of various elements lay typically 10% from the measured ones, and within 25% four times in five, though small ones can be far off."}, "notes": ["The gradients are for atoms at rest. Vzz is the tensor's principal value of largest size. A coupling is the size of eQVzz/h, for the isotope's tabulated quadrupole moment Q (Stone, IAEA, INDC(NDS)-0833, 2021, and for Bi arXiv:2503.19488). A site's number counts its element's sites in the structure's order. The gradients are calculated with harder PAW data than usual, which can change the gradients at elements other than Bi by about a tenth.", "Spin–orbit coupling is left out, which can move the gradients at and beside Bi. In our tests it moved some heavy elements' by next to nothing, and Bi's in Bi₂Se₃ by over half."], "caution": "Some of these results are doubtful; see the notes after them.", "values": {"sites": {"Pd1": {"Vzz_1e21_V_per_m2": 4.19, "asymmetry": 0.26, "isotope": "105Pd", "quadrupole_coupling_size_MHz": 66.9, "highest_NQR_line_MHz": 19.8}, "Pd2": {"Vzz_1e21_V_per_m2": 3.25, "asymmetry": 0.64, "isotope": "105Pd", "quadrupole_coupling_size_MHz": 51.9, "highest_NQR_line_MHz": 14.6}, "Cu": {"Vzz_1e21_V_per_m2": 3.6, "asymmetry": 0.05, "isotope": "63Cu", "quadrupole_coupling_size_MHz": 19.2, "highest_NQR_line_MHz": 9.59}, "Bi": {"Vzz_1e21_V_per_m2": 13.5, "asymmetry": 0.87, "Vzz_axis": "towards a neighbouring Cu", "isotope": "209Bi", "quadrupole_coupling_size_MHz": 138, "highest_NQR_line_MHz": 21.5}}}, "structure": {"cell": {"a": 4.789, "b": 8.796, "c": 4.733, "beta": 105.69}, "sites": [["Pd", "4g", 0, 0.3327, 0], ["Pd", "4h", 0, 0.1602, 0.5], ["Cu", "2a", 0, 0, 0], ["Bi", "2d", 0, 0.5, 0.5]], "relaxed_in": "r²SCAN", "starting_structure": "a calculated one from the Alexandria database"}, "ground_state": {"method": "r²SCAN", "program": "our DFT code", "energy_above_hull_meV_per_atom": 56, "magnetic_order": "none"}, "notes_on_the_results": {"notes": ["By Löwdin's projections, Bi's p orbital along the axis of Vzz holds 1.04 electrons, and the two across it 1.07 each on average. These counts move charge from anions to cations, so they compare only between sites with like neighbours, and to about 0.03 electron. In our tests an imbalance of under 0.2 electron followed the gradient poorly.", "The gradient at Pd1 and Pd2 is what is left of large parts that cancel. In our repeats of gradients over 0.3 × 10²¹ V/m² that passed our other checks, our DFT code's and VASP's sizes differed by over a quarter at 3 of 36 sites of Pd and 12 of 55 of Pt.", "At Pd1, Pd2 and Cu, a coarser mesh of k-points may change the gradient by up to a quarter, or by 0.04 × 10²¹ V/m² where it is small.", "Where the asymmetry is near 1, Vzz's sign and axis say little."]}, "run_times": {"this_property": ["Our DFT code, r²SCAN single point with electric field gradients, 2 runs (6 atoms, 800 eV cutoff): 46 s (2,160 k-points) and 81 s (4,500 k-points) on 16 vCPUs (AMD EPYC).", "Our DFT code, r²SCAN single point (6 atoms, 972 k-points): 30 s on 4 vCPUs (AMD EPYC).", "Together these used 36 vCPU-minutes."]}}